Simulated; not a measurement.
{"formula": "Cu2InAlS4", "space_group": "I-4", "property": "self-trapping of a carrier as a small polaron", "of": {"carrier": "electron"}, "method": {"name": "r²SCAN supercell at one k-point, searched from several distortions in PBEsol, with the carrier's self-interaction avoided by taking its energy from an orbital of the distorted, neutral cell and its forces from a run with a twentieth of it, and corrected for the cell's size", "program": "VASP 6.6.1, with our DFT code for the permittivities, and pydefect 0.10.1 for the correction", "known_error": "In 34 cases in oxides and halides, of which only three were free holes, it agreed with measurement on whether a carrier traps itself."}, "notes": ["The supercell has 48 atoms, and its images lie 10.1 Å apart. In that cell, at one mean-value k-point, away from Γ, VASP relaxed one starting distortion with PBEsol, and then with r²SCAN the lowest that stayed localised. In r²SCAN, at that k-point, the undistorted cell's lowest empty orbital is 57% on S, 30% on In and 10% on Cu, counting only what lies within spheres about the atoms, which would miss much of it if it is s-like. The electron's level is the energy of the lowest empty orbital of the distorted, neutral cell.", "A starting distortion around a single atom was calculated for In, and for no other element.", "The remaining notes are on the crystal's structure and ground state.", "r²SCAN puts Cu's and Ag's filled d levels too high, so such a compound's gap is typically 0.6 to 1.1 eV too narrow, and can close."], "values": {"trapping_energy_eV": 0.0}, "structure": {"cell": {"a": 5.406, "c": 10.805}, "sites": [["Cu", "2a", 0, 0, 0], ["Cu", "2c", 0, 0.5, 0.25], ["In", "2b", 0, 0, 0.5], ["Al", "2d", 0, 0.5, 0.75], ["S", "8g", 0.2319, 0.2399, 0.8674]], "relaxed_in": "r²SCAN", "starting_structure": "a calculated one from the Materials Project"}, "ground_state": {"method": "r²SCAN", "program": "our DFT code", "energy_above_hull_meV_per_atom": 5, "magnetic_order": "none"}, "notes_on_the_results": {"notes": ["A localised electron is only metastable, and costs 0.50 eV more than a free one at the conduction-band bottom. So the trapping energy is given as 0. Its level lies 0.05 eV below that edge, and the distortion costs 0.55 eV.", "35% of its orbital is on one In, with 44% in all on four S nearby. The In's 4 bonds to S, of 2.48 Å, lengthen by 0.15 Å.", "These energies already include pydefect's correction for the cell's small size, mostly for the ions' polarisation beyond it. It lowers the electron's energy by 0.07 eV and deepens its level by 0.15 eV, but those parts depend on the supercell, and only the totals belong to the crystal. The correction uses a high-frequency permittivity of 6.9, and a static permittivity of 9.2 to 9.7 by axis."]}, "run_times": {"this_property": ["Our DFT code, r²SCAN single point (8 atoms, 75 k-points): 6 s on 4 vCPUs (Intel Xeon 6975P-C).", "Our DFT code, r²SCAN DFPT Γ-point phonons, permittivity and Born charges with their ground state (8 atoms, 128 k-points, further k-points of its own for the field's response): 32 s on 16 vCPUs (AMD EPYC 9R45).", "pydefect, finite-size charge corrections, 2 runs: 3 to 4 s each on 4 vCPUs (AMD EPYC)."]}}